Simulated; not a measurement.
{"formula": "Si2Te3S", "space_group": "Cm", "property": "surface energy and band edges", "of": {"face": "(0 0 1)", "terminations": ["S, with Te at 0.96 Å beneath it as cut", "Te, with Te at 1.57 Å and 2 Si at 2.00 Å beneath it as cut"]}, "method": {"name": "r²SCAN+rVV10 on a slab", "program": "dft"}, "notes": ["The cut breaks no bond between nearest neighbours.", "The slab's two sides differ, so its energy and stress are their means, and any pair of numbers is in the order of the terminations.", "The slab is bare and stoichiometric. A learned potential (PET-OMat) chose its cut.", "The values leave out spin–orbit coupling.", "The remaining notes are on the crystal's structure and ground state.", "Without spin–orbit coupling, a narrow gap in r²SCAN+rVV10 of a compound of Sb, Te, Hg or Tl can be too wide as well as too narrow."], "caution": "Some of these results are doubtful; see the notes after them.", "values": {"mean_surface_energy_J_per_m2": null, "ionisation_energy_eV": null, "electron_affinity_eV": null}, "structure": {"cell": {"a": 11.691, "b": 6.172, "c": 6.511, "beta": 122.79}, "sites": [["Si", "4b", 0, 0.2403, 0], ["Te", "2a", 0.1334, 0, 0.366], ["Te", "2a", 0.3617, 0, 0.0793], ["Te", "2a", 0.6264, 0, 0.8926], ["S", "2a", 0.894, 0, 0.717]], "relaxed_in": "r²SCAN+rVV10", "starting_structure": "a calculated one from the Open Quantum Materials Database", "slab": {"atoms": 24, "thickness_A": 21.9, "surface_cell": {"a": 6.17, "b": 6.61, "gamma": 62.2}}}, "ground_state": {"method": "r²SCAN+rVV10", "program": "dft", "energy_above_hull_meV_per_atom": 52, "magnetic_order": "none"}, "notes_on_the_results": {"notes": ["As cut, the slab has an electric field inside, from a polar cut or from charge that passes between its sides, and it wasn't relaxed. Another termination of this face needn't have one. Such a field tilts a slab's levels, and makes its energy depend on its thickness. So its figures are unreliable, and none is given as a value."], "on_the_method": {"known_error": "None applies, since it gives no value."}}, "run_times": {"this_property": ["The learned potential PET-OMat, first guess at the structure, which DFT may not use (6 atoms): 10 s on 4 vCPUs (AMD EPYC).", "The learned potential PET-OMat, screening and relaxations of candidate slabs, 5 runs (at most 128 atoms): from 44 s (1 face) to 2.9 min (14 faces) on 16 vCPUs (AMD EPYC), summing to 7.7 min.", "r²SCAN+rVV10 single point, 7 runs (cell with vacuum): from 13 s (18 atoms, 25 k-points) to 37 s (42 atoms, 15 k-points) on 16 vCPUs (AMD EPYC), summing to 2.9 min.", "r²SCAN+rVV10 single point, 6 runs: from 18 s (18 atoms, 9 k-points, cell with vacuum) to 24 s (6 atoms, 175 k-points) on 4 vCPUs (AMD EPYC), summing to 2.1 min.", "r²SCAN+rVV10 relaxation in a fixed cell, 2 runs (16 k-points, cell with vacuum, 5 steps): 18 s (18 atoms) and 23 s (24 atoms) on 16 vCPUs (AMD EPYC).", "r²SCAN+rVV10 single point with band energies (24 atoms, 25 k-points, bands at 13 k-points, cell with vacuum): 30 s on 16 vCPUs (AMD EPYC).", "r²SCAN+rVV10 single point with band energies, 2 runs (6 atoms, bands at 1 k-point): 11 s (75 k-points) and 13 s (5×5×5 k-mesh) on 4 vCPUs (AMD EPYC).", "HSE06 single point with band energies (6 atoms, 75 k-points, bands at 3 k-points): 17 s on 16 vCPUs (AMD EPYC).", "HSE06 single point (18 atoms, 9 k-points, cell with vacuum): 29 s on 16 vCPUs (AMD EPYC).", "Together these used 3.5 vCPU-hours.", "These runs were for 5 cuts of its faces together."]}}